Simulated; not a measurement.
{"title": "Diffusion of Y through Mo₂C, by Mo vacancies", "series": ["Guests in Mo₂C, on the Mo site", "Y in conducting carbides, on a metal's site"], "method": "Plane-wave PAW DFT in our DFT code, in a neutral periodic cell of the ideal crystal, of fixed size, at 0 K, with no zero-point energy or spin–orbit coupling. The learned potential PET-OMat-S 1.0 proposed starting structures, and gives none of the values. r²SCAN relaxed them with quicker settings: a 2×2×2 k-mesh, a smearing of 0.2 eV, coarser grids, larger cores for a host's late metals, and plane waves that fade out around 390 eV. r²SCAN's energies are single points at those structures, on a 6×6×5 mesh (interpolated from a coarser one) with that cutoff at 450 eV and a search for lower electronic and magnetic states, and are extrapolated from a smearing of 0.1 eV to none. PBEsol, RPBE and optB86b-vdW gave single points on the coarse mesh, with spin only where r²SCAN has moments and with those structures stretched to each one's own lattice, and take r²SCAN's correction for the mesh.", "search": "The potential found 52 forms and tried 169 paths between them. r²SCAN then made 25 relaxations, screened the saddles that could matter by single points, and made 16 climbing-image elastic bands, from bent starts. No saddle's vibrations were calculated. The search allows one vacancy, within 5.6 Å of the guest, and at most one host atom on a wrong site, so it leaves out clusters of vacancies. This is diffusion through the perfect lattice, while in a real film grain boundaries are often much faster.", "definitions": "The migration barrier is the highest saddle of the lowest path found on which the guest can travel without end, over the defect's lowest form. The pair has to travel as a whole, so the vacancy must also get round the guest, or leave it and come back. A binding energy is positive where the two attract. The activation energies are the highest saddle over the lone guest on its site, with and without the cost of making the vacancy, and hold at low temperature while few guests are paired. But where a vacancy costs less than the binding energy, most guests on these sites are paired in equilibrium, so the one with equilibrium vacancies counts from the pair, and equals the migration barrier. Clusters aren't allowed for. A guest that prefers another sort of site has to pay that difference too. A removed host atom goes to a reservoir at either of two limits. Each is where the host meets that pure element (body-centred cubic Mo; diamond) or, if that comes first, where the other element's vacancies cost nothing. Each method has its own limits, which are named as in r²SCAN. These are outer bounds, which ignore antisites, the host's other compounds and any that the guest would form. A relaxation volume is by how much the defect would swell the crystal at a fixed shape (which the bulk modulus also assumes), and directions are on the conventional cell's three axes.", "known_errors": "Against measurements, the main method's activation energies with equilibrium vacancies, taken at a pure element's chemical potential or midway between the two and not at these records' narrower limits, were 51% off on average (2.25 eV, and at worst 101% too high, for Mo in MoSi₂) for 10 cases in TiC, ZrC, NbC, NiAl, MoSi₂, TiSi₂, CoSi₂ and TiN, and 9 were too high. That misses our mark for the values. The other functionals erred alike. The cell's size and the search's limits explain a part. The rest, which wasn't tested, is probably that real samples are off stoichiometry, and diffuse by clusters of defects or along boundaries. So diffusion in a real film may be many decades faster. The barrier wasn't checked apart from the other terms. In tests, a final mesh 1.6 times as dense moved 9 barriers by 0.01 eV on average (0.4% of their size, and 0.03 eV at most), and 21 vacancies' formation energies by 0.03 eV on average (1.4% of their size, and 0.13 eV at most). Cells of twice the size moved 14 barriers by 0.09 eV on average (3.0% of their size, and 0.39 eV at most), and 12 vacancies' formation energies by 0.07 eV on average (2.3% of their size, and 0.29 eV at most). VASP in our DFT code's place moved 7 barriers by 0.01 eV on average (0.3% of their size, and 0.02 eV at most), and 4 vacancies' formation energies by 0.01 eV on average (0.3% of their size, and 0.02 eV at most). The search can miss a lower path or form. Of 53 routes that a test searched again, twice as hard and with other potentials, 4 ended with a saddle or a resting form over 0.1 eV lower, and 2 with one that much higher, by up to 23% of the barrier. Binding energies are less sure in proportion. The denser mesh moved 7 of them by 0.03 eV on average (9% of their size, and 0.06 eV at most), and the larger cells moved 10 by 0.04 eV (10%, and 0.14 eV at most).", "host": {"name": "Mo₂C", "structure": "anti-α-PbO₂ type", "space_group": "Pbcn (60)", "r²SCAN lattice constants, Å": [4.725, 6.052, 5.209], "r²SCAN bulk modulus, GPa": 308, "supercell": "144 sites, at least 12.05 Å from their images", "formation energy, eV per atom": {"r²SCAN": -0.17, "PBEsol": -0.2, "RPBE": -0.18, "optB86b-vdW": -0.19}, "r²SCAN mean Bader charges, e": {"Mo": 0.8, "C": -1.61}, "r²SCAN chemical potentials, in eV from the pure elements'": {"Mo-rich": {"Mo": 0.0, "C": -0.51}, "C-rich": {"Mo": -0.25, "C": 0.0}}}, "values": {"migration barrier, eV": {"r²SCAN": 3.48, "PBEsol": 3.62, "RPBE": 3.34, "optB86b-vdW": 3.48}, "vacancy's formation energy, eV": {"against pure Mo": {"r²SCAN": 2.52, "PBEsol": 2.93, "RPBE": 2.46, "optB86b-vdW": 2.77}, "Mo-rich": {"r²SCAN": 2.52, "PBEsol": 2.93, "RPBE": 2.46, "optB86b-vdW": 2.77}, "C-rich": {"r²SCAN": 2.27, "PBEsol": 2.63, "RPBE": 2.19, "optB86b-vdW": 2.49}}, "activation energy with equilibrium vacancies, eV": {"Mo-rich": {"r²SCAN": 4.85, "PBEsol": 5.45, "RPBE": 4.83, "optB86b-vdW": 5.14}, "C-rich": {"r²SCAN": 4.6, "PBEsol": 5.14, "RPBE": 4.55, "optB86b-vdW": 4.86}}, "binding energy of the lowest pair, eV": {"r²SCAN": 1.16, "PBEsol": 1.1, "RPBE": 0.98, "optB86b-vdW": 1.11}, "activation energy at a fixed concentration of vacancies, eV": {"r²SCAN": 2.33, "PBEsol": 2.52, "RPBE": 2.37, "optB86b-vdW": 2.37}, "r²SCAN binding energy of a pair 5.59 Å apart, partly with the quicker settings, eV": 0.02, "the path's highest hop that moves the guest": {"in which": "the guest moves 2.82 Å", "its top over the lowest pair, eV": {"r²SCAN": 3.0, "PBEsol": 3.01, "RPBE": 2.79, "optB86b-vdW": 2.98}}, "directions": "That barrier is for travel along [0 0 1] or any equivalent. A vacancy that goes further than 5.6 Å from the guest wasn't tried, and might open more directions at that barrier.", "migration barrier in all three dimensions (an upper bound), eV": {"r²SCAN": 3.75, "PBEsol": 3.74, "RPBE": 3.58, "optB86b-vdW": 3.61}, "agreement": "r²SCAN, PBEsol, RPBE and optB86b-vdW put the migration barrier from 3.34 to 3.62 eV, a spread of 8% of r²SCAN's value."}, "rates": {"about": "Each is log₁₀ of a rate in s⁻¹, as ν exp(−E/kT) with that functional's energy. ν is 3.9 THz, the frequency in a sine-shaped well of the limiting hop's r²SCAN height, length and mass. That leaves out the entropy and the number of equivalent hops, which can add two or more decades, and an error of 0.1 eV is 0.75 decades at 400 °C.", "one pair's passages over the highest saddle": {"100 °C": {"r²SCAN": -34.4, "PBEsol": -36.3, "RPBE": -32.6, "optB86b-vdW": -34.4}, "400 °C": {"r²SCAN": -13.5, "PBEsol": -14.5, "RPBE": -12.4, "optB86b-vdW": -13.5}, "800 °C": {"r²SCAN": -3.8, "PBEsol": -4.4, "RPBE": -3.1, "optB86b-vdW": -3.8}}}, "the lowest form, in r²SCAN": {"form": "The guest lies off the sites, 1.43 Å from the nearest. Empty sites: Mo (1.4 Å from the guest), Mo (1.4 Å from the guest).", "guest's nearest atoms' distances, Å": {"C": [2.57, 2.57, 2.69, 2.7, 2.7, 2.71], "Mo": [2.77, 2.77, 2.85, 2.85, 3.32, 3.32]}, "guest's Bader charge, e": 1.67, "guest's Bader volume, Å³": 13.4, "guest's moment, μB": 0.0, "relaxation volume, Å³": 0.0, "atoms around the guest (x y z from it, Å)": "C -0.06 2.23 1.27; C 0.05 -2.24 -1.27; C 2.25 0.71 -1.31; C -2.26 -0.71 1.31; C 2.26 -0.76 1.26; C -2.27 0.76 -1.27; Mo -1.22 0.81 2.36; Mo 1.21 -0.81 -2.36; Mo 1.32 -2.50 0.37; Mo -1.33 2.49 -0.38; Mo 1.17 -0.76 3.01; Mo -1.18 0.75 -3.01; Mo 1.22 2.29 -2.22; Mo -1.23 -2.29 2.22"}, "the highest saddle, in r²SCAN": {"on a hop in which": "an atom of Mo moves 2.83 Å", "that atom's nearest atoms' distances, Å": {"C": [2.08, 2.29, 2.38], "Mo": [2.43, 2.65]}, "guest's nearest atoms' distances, Å": {"C": [2.27, 2.3, 2.3]}, "guest's Bader charge, e": 1.59, "guest's Bader volume, Å³": 12.9, "guest's moment, μB": 0.0, "relaxation volume, Å³": 6.1, "atoms around the guest (x y z from it, Å)": "C -1.37 0.05 1.81; C 1.30 -1.58 -1.06; C -1.31 1.63 -0.96; Mo 2.38 1.61 0.81; Mo -1.26 -2.03 1.79; Mo 2.34 0.07 -1.88; Mo 2.47 -1.58 0.71; Mo -2.43 1.63 0.82; Mo -0.06 1.59 2.62; Mo -0.01 -1.50 -2.72; Mo 0.11 -3.10 -0.22; Mo -0.09 1.62 -2.69; Mo -2.52 0.18 -1.89; Mo -0.10 3.15 -0.05; C 0.98 -2.81 1.67"}, "path": {"about": "Energies here are r²SCAN's with the quicker settings, over form A, which is the lowest with the final ones. These hops can be repeated without end, and each round advances the guest by 5.21 Å along [0 0 1] on average.", "forms": {"A": {"energy, eV": 0.0, "form": "The guest lies off the sites, 1.43 Å from the nearest. Empty sites: Mo (1.4 Å from the guest), Mo (1.4 Å from the guest)."}, "B": {"energy, eV": 0.9, "form": "The guest is on a site of Mo, 0.29 Å from its centre. Empty site: Mo (2.7 Å from the guest)."}, "C": {"energy, eV": 1.2, "form": "The guest is on a site of Mo, 0.11 Å from its centre. Empty site: Mo (2.9 Å from the guest)."}, "D": {"energy, eV": 1.13, "form": "The guest is on a site of Mo, 0.15 Å from its centre. Empty site: Mo (2.9 Å from the guest)."}, "E": {"energy, eV": 1.0, "form": "The guest is on a site of Mo, 0.17 Å from its centre. Empty site: Mo (2.8 Å from the guest)."}, "F": {"energy, eV": 1.23, "form": "The guest is on a site of Mo, 0.1 Å from its centre. Empty site: Mo (4.8 Å from the guest)."}, "G": {"energy, eV": 1.25, "form": "The guest is on a site of Mo, 0.06 Å from its centre. Empty site: Mo (3.0 Å from the guest)."}}, "hops": [{"from": "B", "to": "C", "in which": "an atom of Mo moves 2.96 Å", "top, eV": 3.32}, {"from": "C", "to": "D", "in which": "the guest moves 2.82 Å", "top, eV": 2.98}, {"from": "D", "to": "E", "in which": "an atom of Mo moves 2.83 Å", "top, eV": 3.44}, {"from": "E", "to": "F", "in which": "an atom of Mo moves 2.89 Å", "top, eV": 3.38}, {"from": "F", "to": "G", "in which": "an atom of Mo moves 2.8 Å", "top, eV": 3.43}, {"from": "G", "to": "G", "in which": "the guest moves 2.95 Å", "top, eV": 2.37}, {"from": "G", "to": "F", "in which": "an atom of Mo moves 2.8 Å", "top, eV": 3.43}, {"from": "F", "to": "E", "in which": "an atom of Mo moves 2.89 Å", "top, eV": 3.38}, {"from": "E", "to": "D", "in which": "an atom of Mo moves 2.83 Å", "top, eV": 3.44}, {"from": "D", "to": "C", "in which": "the guest moves 2.82 Å", "top, eV": 2.98}, {"from": "C", "to": "B", "in which": "an atom of Mo moves 2.96 Å", "top, eV": 3.32}, {"from": "B", "to": "B", "in which": "the guest moves 2.4 Å", "top, eV": 1.96}]}, "run_times": ["r²SCAN relaxation of the perfect supercell, in our DFT code (144 atoms): 133 s on 16 vCPUs (AMD EPYC).", "r²SCAN single points at the full cutoff, on the fine mesh with a search for lower electronic states, and on the coarse mesh, in our DFT code, 2 runs (143 to 144 atoms): 696 to 727 s each on 32 vCPUs (AMD EPYC).", "single points in PBEsol, RPBE, optB86b-vdW, in our DFT code, 2 runs (143 to 144 atoms): 348 to 395 s each on 8 vCPUs (AMD EPYC).", "relaxations of a reference crystal or molecule in each functional, in our DFT code, 8 runs (1 to 12 atoms): 5 to 66 s each on 8 vCPUs (AMD EPYC, Intel Xeon).", "a search for forms and paths with the learned potential PET-OMat-S 1.0, which only proposes structures (143 atoms): 1,371 s on 8 vCPUs (AMD EPYC).", "a stretch of the search for the lowest path, which is many r²SCAN relaxations and elastic bands, in our DFT code (143 atoms): 555 s on one H100.", "r²SCAN single points at the full cutoff, on the fine mesh with a search for lower electronic states, and on the coarse mesh, in our DFT code, 11 runs (143 to 144 atoms): 40 to 55 s each on one H100.", "single points in PBEsol, RPBE, optB86b-vdW, in our DFT code, 2 runs (143 to 144 atoms): 11 to 69 s each on one H100.", "a search for single sites' forms with the learned potential PET-OMat-S 1.0, which only proposes structures, 2 runs (143 to 144 atoms): 71 to 343 s each on 4 vCPUs (AMD EPYC, Intel Xeon).", "r²SCAN relaxations of one site, in our DFT code, 2 runs (143 to 144 atoms): 172 to 1,645 s each on 8 vCPUs (AMD EPYC, AMD EPYC 9755)."]}